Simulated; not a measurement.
{"formula": "CrFe3As4", "space_group": "Pm", "property": "Bader charges", "method": {"name": "r²SCAN, with Bader's analysis of the density", "program": "our DFT code", "known_error": "In our tests on over 100 crystals, our DFT code's and VASP's mean charges of an element differed by 0.01 e in the median, and by about 0.3 e at most, in perchlorates, where our DFT code's match a calculation with all the electrons."}, "notes": ["Sites are numbered by element in the order of the structure's list, and are given only where an element's atoms differ by 0.05 e or more.", "A Bader charge is not an oxidation state: in a salt it's usually smaller, and in an alloy it also counts how the atoms share the space.", "Our own script averages the atoms' charges, and gives any maximum of the density on a bond between two like atoms of a non-metal or metalloid to those atoms.", "Electrons between the atoms, as in an electride, count as an atom's unless the density has a maximum there.", "The remaining notes are on the crystal's structure and ground state.", "r²SCAN puts the magnetic metals Cr, Fe and Co too low in energy beside many of their compounds, so one that has been made can seem unstable, most of all where that element is among its competing phases.", "r²SCAN can give a metal moments that are too large, or that the real one lacks, and can choose the wrong order."], "caution": "The crystal's structure or ground state is in some doubt; see the notes after the results.", "structure": {"cell": {"a": 5.532, "b": 3.465, "c": 6.203, "beta": 89.55}, "sites": [["Cr", "1a", 0, 0, 0], ["Fe", "1a", 0.4987, 0, 0.9193], ["Fe", "1b", 0.488, 0.5, 0.5073], ["Fe", "1b", 0.9912, 0.5, 0.4128], ["As", "1a", 0.2012, 0, 0.6312], ["As", "1a", 0.7047, 0, 0.2942], ["As", "1b", 0.2939, 0.5, 0.14], ["As", "1b", 0.7827, 0.5, 0.7858]], "relaxed_in": "r²SCAN", "starting_structure": "a calculated one from the Materials Project"}, "values": {"mean_charges_e": {"Cr": 0.92, "Fe": 0.53, "As": -0.63}, "charges_of_unlike_sites_e": {"As1": -0.6, "As2": -0.6, "As3": -0.65, "As4": -0.66}, "mean_basin_volumes_Å3": {"Cr": 10.5, "Fe": 11.0, "As": 18.8}}, "ground_state": {"method": "r²SCAN", "program": "our DFT code", "energy_above_hull_meV_per_atom": 49, "magnetic_order": "antiferromagnetic"}, "notes_on_the_results": {"notes": ["The remaining notes are on the crystal's structure and ground state.", "Against the structure on which the magnetic orders were first compared, the lowest one's relaxation strains the crystal by up to 2.0% and shifts atoms by up to 0.11 Å."]}, "run_times": {"this_property": ["Our DFT code, r²SCAN single point with Bader charges (16 atoms, 336 k-points, spin-polarised): 95 s on 16 vCPUs (AMD EPYC)."]}}